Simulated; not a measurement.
{"formula": "Nd2MgTiO6", "space_group": "P2_1/c", "property": "lattice thermal conductivity", "of": {"temperature_K": 300}, "method": {"name": "the phonons' Boltzmann equation with three-phonon, four-phonon and isotope scattering, and wave-like tunnelling between branches, on forces from r²SCAN", "program": "Our DFT code, phono3py 4.13 and FourPhonon 1.3, with our own scripts for the force constants", "known_error": "In our test of r²SCAN near 300 K on 44 crystals that are bonded in three dimensions, it lay typically 13% above single crystals' measured values and 50% above polycrystals', and one in ten was off by a factor of 2."}, "notes": ["The crystal is taken as perfectly ordered, and any mixing of its elements on one kind of site, as in a solid solution, would usually lower the conductivity, and greatly if their masses differ widely.", "The conductivity is a mean over directions, for the perfect lattice as it is at 0 K, whether or not that survives to this temperature.", "The force constants were fitted to the forces in 70 randomly displaced supercells, with Born charges found by perturbation theory in our DFT code with r²SCAN.", "The strongest bonds set the cubic forces' share, which says little of a loosely held atom.", "The carriers' medians are weighted by the heat that each mode carries, and that of the free path needn't be the product of the other two. These medians follow whichever modes still carry the heat, so more scattering can raise them.", "Branches are counted from the lowest at each wavevector.", "The phonons' mesh has 315 wavevectors, and a listed mode's share of the heat is that of all its equivalent wavevectors together. The modes nearest Γ also stand for the longer waves that the mesh misses, so their shares, and those of the lowest frequencies, depend on the mesh.", "Tunnelling between branches is in the conductivity, and is left out of the shares of the heat and of the medians.", "The 4f levels of Nd, which scatter phonons and hold heat in a real crystal, are left out.", "Wavevectors q are in the reciprocal axes of the conventional cell.", "Our tests of these vibrations against measurement had no crystal with a partly filled 4f shell in the core.", "The remaining notes are on the crystal's structure and ground state.", "Nd is calculated as trivalent, with its 4f electrons held in the core, so their moment and levels are left out. Its PAW file is pslibrary's, regenerated with an added f projector that was set by agreement with VASP.", "The gap in r²SCAN is usually too narrow, but the 4f levels that are left out, above all Pr's and Tb's, can really lie inside a wide gap, and make the real one narrower still."], "values": {"conductivity_W_per_m_K": 5.6, "conductivity_by_axis_W_per_m_K": {"a": 5.9, "b": 4.7, "c": 6.2}, "isotopically_pure_conductivity_W_per_m_K": 5.7, "conductivity_in_100_nm_grains_W_per_m_K": 3.3, "conductivity_by_axis_within_one_100_nm_grain_W_per_m_K": {"a": 3.4, "b": 2.9, "c": 3.5}, "frequency_below_which_heat_is_carried_in_100_nm_grains_cm-1": {"50%": 69, "90%": 289}, "percent_of_heat_by_the_lowest_three_branches_in_100_nm_grains": 73, "lattice_thermal_diffusivity_mm2_per_s": 2.1, "isochoric_heat_capacity_MJ_per_m3_K": 2.71, "heat_carriers": {"median_free_path_nm": 80, "median_speed_km_per_s": 3.4, "median_lifetime_ps": 20, "percent_of_heat_capacity_that_carries_half_the_heat": 0.35}, "frequency_below_which_heat_is_carried_cm-1": {"50%": 57, "90%": 132}, "percent_of_heat_by_frequency_cm-1": {"0 to 50": 32, "50 to 100": 55, "100 to 150": 4, "150 to 200": 0, "200 to 250": 2, "250 to 300": 1, "300 to 350": 1, "over 350": 4}, "percent_of_heat_by_branch": {"1": 24, "2": 32, "3": 29, "4": 2, "5": 1, "6": 1, "7 to 60": 12}, "modes_that_carry_the_most_heat": [{"branch": 3, "at": "q = (1/9, 0, −1/5)", "equivalent_wavevectors": 2, "frequency_cm-1": 53, "speed_km_per_s": 6.4, "lifetime_ps": 50, "percent_of_heat": 7.2}, {"branch": 3, "at": "q = (1/9, 0, 0)", "equivalent_wavevectors": 2, "frequency_cm-1": 57, "speed_km_per_s": 6.4, "lifetime_ps": 35, "percent_of_heat": 5.4}, {"branch": 2, "at": "q = (0, 1/7, 0)", "equivalent_wavevectors": 2, "frequency_cm-1": 36, "speed_km_per_s": 4.0, "lifetime_ps": 64, "percent_of_heat": 4.5}, {"branch": 2, "at": "q = (0, 0, 1/5)", "equivalent_wavevectors": 2, "frequency_cm-1": 37, "speed_km_per_s": 4.1, "lifetime_ps": 50, "percent_of_heat": 3.1}, {"branch": 3, "at": "q = (1/9, 1/7, −1/5)", "equivalent_wavevectors": 4, "frequency_cm-1": 73, "speed_km_per_s": 5.5, "lifetime_ps": 15, "percent_of_heat": 3.0}, {"branch": 3, "at": "q = (0, 1/7, 1/5)", "equivalent_wavevectors": 4, "frequency_cm-1": 77, "speed_km_per_s": 5.2, "lifetime_ps": 16, "percent_of_heat": 2.9}, {"branch": 3, "at": "q = (0, 0, 1/5)", "equivalent_wavevectors": 2, "frequency_cm-1": 56, "speed_km_per_s": 6.1, "lifetime_ps": 20, "percent_of_heat": 2.8}, {"branch": 3, "at": "q = (1/9, 1/7, 0)", "equivalent_wavevectors": 4, "frequency_cm-1": 75, "speed_km_per_s": 5.3, "lifetime_ps": 15, "percent_of_heat": 2.8}], "heat_capacity_weighted_anharmonic_linewidth_percent_of_frequency": 2.6, "cubic_forces_at_classical_thermal_displacements_percent_of_harmonic": 14, "four_phonon_percent_of_heat_carrying_phonons_scattering": 6, "tunnelling_percent_of_conductivity": 9}, "structure": {"cell": {"a": 5.462, "b": 5.613, "c": 9.507, "beta": 125.05}, "sites": [["Nd", "4e", 0.2374, 0.051, 0.7493], ["Mg", "2a", 0, 0, 0], ["Ti", "2d", 0.5, 0, 0.5], ["O", "4e", 0.1683, 0.1997, 0.4545], ["O", "4e", 0.2527, 0.7137, 0.4516], ["O", "4e", 0.345, 0.0254, 0.2567]], "relaxed_in": "r²SCAN", "starting_structure": "a calculated one from the Open Quantum Materials Database"}, "ground_state": {"method": "r²SCAN", "program": "our DFT code", "energy_above_hull_meV_per_atom": 0, "magnetic_order_without_4f_moments": "none"}, "notes_on_the_results": {"notes": ["The conductivity would be 6% higher without four-phonon scattering, and unchanged in the relaxation-time approximation.", "Our own correction for the longest sound waves, which phono3py's mesh samples poorly, gives 20% of the conductivity.", "The grains' walls are taken to scatter every phonon. The conductivity in grains includes 0.51 W/(m K) of tunnelling, which was calculated again with the walls' scattering added to the modes' widths. The values by axis within one grain include tunnelling.", "Tunnelling isn't calculated again for the mean values without four-phonon scattering and with one isotope of each element, but is held at 0.50 W/(m K).", "By the fitted force constants, the lowest optical mode at Γ is 93 cm⁻¹, with 89% of its kinetic energy on Nd; and the lowest mode of the waves that double the cell, at q = (1/2, 1/2, 1/2), is 68 cm⁻¹, with 85% of its kinetic energy on Nd. A mode can be low because its atoms are heavy, so these shares needn't show which atom is held most loosely.", "A separate calculation of its harmonic spectrum, by frozen waves, found no imaginary mode at its own wavevectors."]}, "run_times": {"this_property": ["Drawing of randomly displaced supercells: 2 s on 4 vCPUs (AMD EPYC).", "Our DFT code, r²SCAN single point, 68 runs: from 8 s (80 atoms, 4 k-points) to 29 s (100 atoms, 2×2×2 k-mesh) on 16 vCPUs (AMD EPYC), summing to 17 min.", "Our DFT code, r²SCAN single point, 6 runs (60 atoms, 6 k-points): 22 to 26 s each on 4 vCPUs (AMD EPYC), summing to 2.5 min.", "Our DFT code, r²SCAN DFPT permittivity and Born charges with their ground state (20 atoms, 36 k-points, 144-point k-mesh for the field's response in a reduced basis): 2.0 min on 16 vCPUs (AMD EPYC).", "phono3py and FourPhonon, phonon Boltzmann transport with three-phonon scattering and randomly sampled four-phonon processes, after a fit of force constants to given forces (20 atoms, 315 three-phonon q-points): 4.7 min on 16 vCPUs (AMD EPYC).", "Together these used 6.6 vCPU-hours."]}}